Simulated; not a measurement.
{"material": "amorphous SiO₂/largely crystalline HfO₂ with an oxide layer of 75% Pm and 25% W", "family": "dipole layers between amorphous silica and largely crystalline hafnia", "design": {"dopant": "W", "codopant": "Pm", "share": 75}, "added_cations_1e14_per_cm2": {"Pm": 5.44, "W": 1.81}, "method": "Learned potentials made this structure. NEP89 quenched the two films, and PET-MAD relaxed them, and then, with every mass set to 25 u, melted the middle of the stack at 5000 K, held it at 3200 K for 4.5 ps, cooled it to 1400 K in 9 ps and then to 100 K, and relaxed it. r²SCAN in our DFT code at 500 eV (PAW, Γ point, dipole correction) then relaxed it for up to 12 steps, towards 0.12 eV/Å. Atoms tagged 0 stayed where the potentials put them, and those tagged 2 moved as one body. The undoped stacks' and crystalline oxides' values were calculated beforehand in our DFT code, with the same PAW files. A threshold shift is the vacuum step of a blank, which is the same stack with a layer of HfO₂, less this stack's. The learned potential is poor for open 4f shells, so it melted La in place of Pm, and only the DFT relaxation tells the two apart. There Pm is trivalent, with its 4f electrons held in the core, so their levels are left out of the gap.", "check_against_measurements": "This method missed its check: for six elements, differences between mean shifts were 0.32 V off, where 0.25 was allowed and predicting no change gives 0.44. That supports a large change's direction, and not its size. The other quantities are unchecked. No measured shift was compared for Pm. No measured shift was compared for W.", "limits": "There is no silicon channel, gate metal or fixed charge, and the layer was put at the interface by hand. The potentials have no explicit long-range electrostatics. PET-MAD's energies favour large dipoles more than r²SCAN's do, so it probably exaggerates differences between layers. The slab's free faces can set its gap. The melt's height is fixed by an assumed volume for each oxide, which the added thickness mostly repeats.", "note": "This is one small glass. Its step scatters from glass to glass by 0.6 to 1.2 V, depending on the layer, so only the mean of many is a prediction. A state's shares are as our DFT code divides it among the atoms, and another division would give other shares.", "caution": "Some of these results are doubtful; see the notes after them.", "zero_of_the_shifts": "The blank only adds HfO₂ to HfO₂, which should shift nothing, yet its vacuum step lies 0.26 ± 0.05 V from that of the stack with no layer, for an unknown cause. So the zero of these shifts is unsure by about that much, and those from the blank were mostly more negative than the measured ones.", "threshold_shift_of_all_cells_V": {"mean": -0.418, "standard_error": 0.075, "cells": 128, "mean_from_the_stack_with_no_layer": -0.153}, "r2SCAN": {"vacuum_step_hafnia_less_silica_eV": -1.484, "slab_gap_eV": 3.433, "highest_filled_state_shares": {"O": 0.94, "Si": 0.0, "Hf": 0.06, "W": 0.0, "Pm": 0.0}, "lowest_empty_state_shares": {"O": 0.38, "Si": 0.0, "Hf": 0.05, "W": 0.54, "Pm": 0.03}, "threshold_shift_V": -0.066, "largest_force_left_eV_per_angstrom": 0.1, "dopants": {"Pm": {"effective_coordination_number": 5.21, "oxygen_bond_angstrom": 2.345, "share_of_its_oxygens_on_Si": 0.42, "share_of_its_oxygens_on_Hf": 0.46}, "W": {"effective_coordination_number": 4.65, "oxygen_bond_angstrom": 1.851, "share_of_its_oxygens_on_Si": 0.0, "share_of_its_oxygens_on_Hf": 0.6}}, "Si_O_Si_bridges": 41, "oxygens_on_one_Si": 14, "O_O_bonds": 0}, "structure_from_the_learned_potentials": {"cell_angstrom": [10.5, 10.5, 30.0], "elements": "O O Si O O O O O O O Si O O O Si Si O O Si Si O O Si Si O O Si O Si Si O Si Si Si Si Si O Si Si O Si O Si O O O O O Si O O O O O O Si O O O O O O O Si O O Si O O O O O Hf O O Hf O O O O O Hf Hf Hf O Hf O O O O Hf O O O Hf O O Hf Hf O O O O O O O Hf O O O Hf Hf Hf O O O O O O O O Hf O O O Hf Hf Hf O Hf O Hf O O Hf O O O O Hf Hf Hf O O W O O Pm Pm O O O O Pm O Pm O O W O O Pm O Pm O O O", "tags": "01011101001011010000100101111100011100000000010100001111011111011111100021121221221111222221221111221121121221112112212122112112122221121122122111111111111111111111111", "positions_angstrom": [[8.918, 8.432, 8.499], [2.605, 8.878, 12.32], [9.775, 1.052, 7.265], [7.979, 10.298, 10.195], [9.493, 8.37, 11.152], [5.855, 0.508, 11.438], [4.837, 8.443, 8.097], [7.074, 5.206, 11.076], [6.283, 1.078, 8.712], [0.777, 1.049, 6.678], [6.255, 6.647, 11.088], [5.702, 6.305, 5.668], [2.066, 4.44, 14.538], [4.967, 6.544, 10.102], [7.134, 6.383, 6.54], [3.449, 4.135, 13.712], [3.78, 4.45, 5.413], [2.109, 9.531, 5.553], [1.842, 8.138, 6.394], [5.511, 2.351, 8.067], [3.748, 2.582, 13.64], [2.535, 3.349, 7.367], [4.111, 5.93, 6.064], [8.013, 3.943, 10.56], [6.579, 3.515, 7.844], [2.895, 7.025, 14.759], [0.528, 1.076, 10.058], [1.272, 3.55, 11.989], [1.712, 4.663, 17.974], [8.433, 8.737, 10.032], [4.159, 5.885, 7.688], [8.142, 3.76, 7.566], [2.794, 3.078, 8.936], [10.325, 2.939, 12.306], [2.07, 4.809, 11.31], [1.815, 5.888, 15.236], [8.94, 2.442, 6.966], [2.239, 0.499, 6.251], [9.228, 8.556, 6.908], [8.087, 7.658, 6.139], [5.133, 6.892, 8.531], [8.111, 5.044, 6.541], [3.501, 2.99, 6.102], [4.367, 2.756, 9.136], [4.866, 2.257, 6.592], [10.239, 1.619, 11.378], [2.849, 6.98, 5.745], [3.418, 4.863, 12.256], [3.508, 9.333, 8.426], [3.264, 0.193, 7.532], [6.653, 6.576, 8.083], [2.259, 8.384, 7.963], [7.101, 7.878, 10.482], [1.193, 6.114, 11.462], [9.967, 2.89, 13.87], [2.606, 9.995, 11.19], [0.204, 7.961, 6.451], [2.464, 4.417, 9.793], [7.348, 2.476, 10.653], [2.866, 0.94, 11.879], [1.802, 0.896, 14.422], [1.126, 10.124, 10.481], [8.663, 4.085, 9.077], [6.84, 0.951, 10.255], [3.629, 9.693, 9.976], [0.263, 6.248, 14.881], [3.083, 1.144, 13.468], [1.763, 1.958, 9.492], [9.167, 4.018, 11.737], [9.102, 10.183, 6.656], [2.8, 1.732, 5.32], [9.939, 0.973, 8.885], [10.44, 7.982, 24.253], [1.957, 10.37, 20.771], [6.427, 5.583, 19.045], [6.94, 2.734, 24.256], [1.411, 2.646, 20.351], [1.693, 4.028, 24.628], [3.44, 1.259, 22.866], [5.803, 7.088, 12.604], [10.438, 9.234, 22.67], [3.44, 2.733, 24.254], [5.048, 6.702, 14.446], [3.524, 9.086, 20.513], [0.438, 5.177, 18.903], [7.168, 4.176, 20.295], [8.69, 1.589, 24.68], [3.44, 6.51, 22.868], [6.941, 6.509, 22.868], [8.689, 9.278, 24.628], [8.69, 5.397, 23.155], [8.89, 2.817, 20.524], [10.441, 6.512, 22.864], [1.689, 1.587, 24.678], [1.861, 1.004, 19.099], [8.095, 6.815, 17.027], [10.371, 0.989, 18.754], [10.494, 4.037, 20.627], [3.44, 7.983, 24.255], [5.19, 1.587, 24.679], [5.237, 10.432, 20.962], [6.609, 2.369, 19.573], [10.44, 1.26, 22.867], [2.938, 7.419, 19.738], [4.182, 0.094, 14.05], [5.191, 6.837, 24.68], [4.509, 6.322, 19.166], [6.939, 9.233, 22.671], [10.439, 3.984, 22.673], [7.87, 3.702, 15.754], [9.187, 6.362, 18.699], [6.78, 5.132, 17.019], [6.942, 7.982, 24.255], [1.733, 5.065, 21.142], [8.808, 5.357, 20.894], [5.186, 4.028, 24.628], [8.687, 4.029, 24.63], [5.671, 0.783, 17.03], [6.94, 1.26, 22.868], [8.511, 0.008, 21.014], [8.692, 6.837, 24.68], [5.19, 0.147, 23.155], [5.432, 8.008, 19.953], [3.703, 10.088, 18.74], [3.44, 3.983, 22.67], [5.239, 0.939, 19.095], [8.555, 1.197, 19.412], [1.689, 0.148, 23.152], [4.994, 4.89, 20.877], [5.19, 5.398, 23.155], [5.189, 9.277, 24.628], [8.689, 0.148, 23.155], [6.94, 3.982, 22.672], [3.697, 2.127, 19.509], [7.11, 9.034, 20.614], [1.688, 9.278, 24.626], [5.693, 3.372, 16.953], [10.402, 7.504, 17.414], [3.44, 9.232, 22.67], [10.44, 2.733, 24.256], [3.198, 3.733, 20.656], [1.689, 5.398, 23.155], [1.689, 6.837, 24.68], [6.868, 1.364, 14.638], [9.689, 8.084, 15.813], [1.981, 5.752, 16.831], [4.628, 4.777, 14.553], [8.657, 5.09, 14.069], [2.894, 9.528, 15.72], [1.404, 3.174, 17.472], [8.269, 1.565, 17.234], [1.815, 0.433, 17.118], [0.562, 8.976, 15.089], [0.255, 1.743, 16.064], [8.359, 4.507, 18.364], [6.519, 8.641, 17.194], [8.796, 7.574, 14.282], [7.008, 10.224, 18.956], [6.84, 2.091, 16.258], [8.329, 7.832, 19.687], [8.599, 9.428, 16.265], [0.563, 7.903, 12.597], [5.102, 6.592, 17.219], [6.206, 9.922, 13.283], [6.763, 5.979, 15.103], [5.342, 8.582, 15.192], [3.111, 4.74, 18.852]]}, "structure_after_r2SCAN": {"cell_angstrom": [10.5, 10.5, 30.0], "elements": "O O Si O O O O O O O Si O O O Si Si O O Si Si O O Si Si O O Si O Si Si O Si Si Si Si Si O Si Si O Si O Si O O O O O Si O O O O O O Si O O O O O O O Si O O Si O O O O O Hf O O Hf O O O O O Hf Hf Hf O Hf O O O O Hf O O O Hf O O Hf Hf O O O O O O O Hf O O O Hf Hf Hf O O O O O O O O Hf O O O Hf Hf Hf O Hf O Hf O O Hf O O O O Hf Hf Hf O O W O O Pm Pm O O O O Pm O Pm O O W O O Pm O Pm O O O", "tags": "01011101001011010000100101111100011100000000010100001111011111011111100021121221221111222221221111221121121221112112212122112112122221121122122111111111111111111111111", "positions_angstrom": [[8.918, 8.432, 8.499], [2.596, 9.016, 12.418], [9.775, 1.052, 7.265], [8.016, 10.335, 10.194], [9.54, 8.466, 11.139], [5.87, 0.477, 11.399], [4.837, 8.443, 8.097], [7.191, 5.236, 11.091], [6.283, 1.078, 8.712], [0.777, 1.049, 6.678], [6.338, 6.662, 11.081], [5.702, 6.305, 5.668], [2.368, 4.416, 14.322], [5.035, 6.543, 10.11], [7.134, 6.383, 6.54], [3.743, 4.15, 13.476], [3.78, 4.45, 5.413], [2.109, 9.531, 5.553], [1.842, 8.138, 6.394], [5.511, 2.351, 8.067], [4.116, 2.622, 13.336], [2.535, 3.349, 7.367], [4.111, 5.93, 6.064], [8.067, 3.931, 10.578], [6.579, 3.515, 7.844], [3.232, 7.017, 14.574], [0.57, 1.034, 10.019], [1.408, 3.499, 11.856], [2.306, 4.525, 17.677], [8.468, 8.778, 10.023], [4.159, 5.885, 7.688], [8.142, 3.76, 7.566], [2.794, 3.078, 8.936], [10.502, 2.863, 12.256], [2.14, 4.821, 11.242], [2.18, 5.859, 15.042], [8.94, 2.442, 6.966], [2.239, 0.499, 6.251], [9.228, 8.556, 6.908], [8.087, 7.658, 6.139], [5.133, 6.892, 8.531], [8.111, 5.044, 6.541], [3.501, 2.99, 6.102], [4.367, 2.756, 9.136], [4.866, 2.257, 6.592], [10.326, 1.531, 11.379], [2.849, 6.98, 5.745], [3.571, 4.882, 12.041], [3.508, 9.333, 8.426], [3.264, 0.193, 7.532], [6.653, 6.576, 8.083], [2.259, 8.384, 7.963], [7.153, 7.911, 10.468], [1.212, 6.074, 11.538], [10.297, 2.843, 13.835], [2.667, 10.01, 11.17], [0.204, 7.961, 6.451], [2.439, 4.466, 9.697], [7.359, 2.488, 10.659], [3.044, 0.99, 11.672], [2.177, 0.938, 14.189], [1.203, 10.093, 10.423], [8.663, 4.085, 9.077], [6.848, 0.965, 10.25], [3.664, 9.571, 9.99], [0.608, 6.202, 14.78], [3.442, 1.195, 13.22], [1.768, 1.951, 9.455], [9.274, 3.931, 11.729], [9.102, 10.183, 6.656], [2.8, 1.732, 5.32], [9.939, 0.973, 8.885], [11.12, 7.773, 23.911], [2.615, 10.181, 20.421], [7.048, 5.45, 18.716], [7.619, 2.525, 23.913], [2.07, 2.459, 19.995], [2.372, 3.819, 24.285], [4.12, 1.05, 22.523], [5.948, 7.153, 12.592], [11.118, 9.025, 22.327], [4.12, 2.524, 23.911], [5.436, 6.634, 14.507], [4.191, 8.934, 20.173], [1.022, 5.008, 18.604], [7.825, 4.003, 19.937], [9.37, 1.38, 24.337], [4.12, 6.301, 22.525], [7.621, 6.3, 22.525], [9.368, 9.068, 24.285], [9.37, 5.188, 22.812], [9.533, 2.628, 20.172], [11.12, 6.303, 22.521], [2.368, 1.378, 24.335], [2.531, 0.807, 18.722], [8.605, 6.689, 16.738], [11.012, 0.887, 18.37], [11.145, 3.827, 20.291], [4.12, 7.774, 23.912], [5.869, 1.378, 24.337], [5.904, 10.243, 20.641], [7.259, 2.194, 19.257], [11.119, 1.051, 22.524], [3.616, 7.194, 19.582], [4.532, 0.115, 13.758], [5.87, 6.628, 24.337], [5.132, 6.141, 18.852], [7.619, 9.024, 22.328], [11.119, 3.775, 22.331], [8.35, 3.589, 15.443], [9.76, 6.207, 18.398], [7.321, 4.955, 16.698], [7.621, 7.773, 23.912], [2.388, 4.856, 20.808], [9.461, 5.148, 20.571], [5.865, 3.819, 24.286], [9.366, 3.82, 24.287], [6.349, 0.604, 16.742], [7.62, 1.051, 22.525], [9.182, -0.177, 20.663], [9.372, 6.628, 24.337], [5.87, -0.062, 22.812], [6.106, 7.911, 19.384], [4.375, 9.923, 18.416], [4.119, 3.774, 22.327], [5.888, 0.791, 18.755], [9.199, 1.02, 19.052], [2.368, -0.062, 22.81], [5.637, 4.728, 20.541], [5.869, 5.188, 22.813], [5.869, 9.068, 24.285], [9.368, -0.061, 22.812], [7.619, 3.773, 22.329], [4.337, 1.959, 19.143], [7.763, 8.883, 20.272], [2.368, 9.069, 24.283], [6.272, 3.172, 16.702], [10.891, 7.467, 17.191], [4.12, 9.023, 22.328], [11.12, 2.524, 23.913], [3.842, 3.545, 20.311], [2.369, 5.189, 22.813], [2.368, 6.628, 24.337], [7.392, 1.157, 14.319], [10.023, 7.983, 15.636], [2.5, 5.691, 16.606], [4.916, 4.761, 14.341], [9.146, 5.051, 13.886], [3.177, 9.416, 15.119], [2.012, 3.053, 17.14], [8.924, 1.45, 16.859], [2.43, 0.225, 16.79], [0.823, 8.961, 14.848], [0.814, 1.632, 15.89], [8.943, 4.332, 18.031], [6.891, 8.527, 16.991], [9.195, 7.481, 14.035], [7.665, 10.061, 18.62], [7.44, 1.934, 15.923], [8.976, 7.613, 19.492], [8.882, 9.276, 16.084], [0.617, 7.934, 12.492], [5.613, 6.404, 16.84], [6.492, 9.816, 13.112], [7.224, 5.83, 14.807], [5.649, 8.61, 15.084], [3.728, 4.577, 18.521]]}, "notes_on_the_results": {"known_limit": "Where our DFT code holds a lanthanide's 4f shell in the core, it uses pslibrary's PAW files with an added f projector. That projector was set by agreement with VASP, so a repeat in VASP isn't wholly independent. "}, "run_times": ["melt and quench of 2 cells with the learned potential PET-MAD, 64 runs (167 atoms): 3,200 to 5,192 s each on 4 vCPUs (AMD EPYC, Intel Xeon).", "r²SCAN relaxation in our DFT code, 128 runs (167 atoms): 168 to 844 s each on 16 vCPUs (AMD EPYC, Intel Xeon).", "HSE06 single point in our DFT code, 4 runs (167 atoms): 476 to 1,114 s each on 16 vCPUs (AMD EPYC, Intel Xeon)."]}